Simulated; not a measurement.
{"formula": "Y3Si2", "space_group": "P4/mbm", "property": "plasma frequency and Fermi velocity", "method": {"name": "r²SCAN", "program": "The DFT code and BoltzTraP2 26.3.1", "known_error": "In our tests on 28 metals, its plasma frequencies missed the measured ones by 13% in the median and were mostly too high, most of all in the magnets Fe and FeSn, at 1.7 and 2.6 times the measured."}, "notes": ["BoltzTraP2 interpolated the bands from 236 irreducible k-points. The sums over the Fermi surface are at 300 K, without spin–orbit coupling. The plasma frequency is Drude's, unscreened. All electrons are taken to have one mean free path λ, which isn't calculated. Correlations that make electrons heavier are left out.", "These are the figures of the magnetic order that is given, and can change much with that order."], "caution": "The crystal's structure or ground state is in some doubt; see the notes after the results.", "values": {"plasma_frequency_eV": 2.28, "rms_fermi_velocity_1e5_m_per_s": 3.13, "resistivity_times_mean_free_path_1e-16_ohm_m2": 32.1, "lowest_plasma_frequency_eV": 2.06, "highest_plasma_frequency_eV": 2.38, "resistivity_times_mean_free_path_along_best_axis_1e-16_ohm_m2": 29.9, "resistivity_times_mean_free_path_along_worst_axis_1e-16_ohm_m2": 37.4, "spin_polarisation_of_current_percent": 34}, "structure": {"cell": {"a": 7.503, "c": 4.238}, "sites": [["Y", "2a", 0, 0, 0], ["Y", "4h", 0.1752, 0.6752, 0.5], ["Si", "4g", 0.3836, 0.8836, 0]], "relaxed_in": "r²SCAN", "starting_structure": "a calculated one from the Alexandria database"}, "ground_state": {"method": "r²SCAN", "program": "dft", "energy_above_hull_meV_per_atom": 29, "magnetic_order": "ferromagnetic"}, "notes_on_the_results": {"notes": ["The plasma frequency is 2.38 eV in the ab plane and 2.06 along c, with a root mean square of 2.28.", "The resistivity times λ is 29.9 × 10⁻¹⁶ Ω m² in the ab plane and 37.4 along c, with a harmonic mean of 32.1.", "The mean plasma frequency is 1.86 eV for the majority spin and 1.31 eV for the minority spin, which add in squares. In these sums the two spins have 0.27 and 0.21 states per eV and atom, with root-mean-square velocities of 3.41 and 2.73 × 10⁵ m/s. With one relaxation time, the current's spin polarisation is 34%, in favour of the majority spin.", "The remaining notes are on the crystal's structure and ground state.", "DFT often gives a metal weak moments that the real one lacks, so this one's may not be real."]}, "run_times": {"this_property": ["r²SCAN single point with band energies, 5 runs (10 atoms, 384 k-points, spin-polarised): from 12 s (bands at 42 k-points) to 25 s (bands at 320 k-points) on 16 vCPUs (AMD EPYC), summing to 82 s.", "BoltzTraP2, band interpolation and Boltzmann transport, 3 runs (10 atoms, 16 bands): from 4 s (42 irreducible k-points) to 4 s (236 irreducible k-points) on 4 vCPUs (Intel Xeon), summing to 12 s.", "Together these used 23 vCPU-minutes."]}}